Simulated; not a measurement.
{"formula": "RbKNa2S2", "space_group": "P4mm", "property": "band gap", "method": {"name": "HSE06, without phonons or spin–orbit coupling, but for the values that name the coupling", "program": "dft", "known_error": "In our tests on 150 semiconductors to which it gave 1 to 4 eV, HSE06 missed the measured gap by 0.3 eV on average, and was up to about 1 eV too narrow in ionic ones."}, "values": {"band_gap_eV": 3.5, "gap_type": "indirect", "valence_top_at": "Z", "conduction_bottom_at": "Γ", "least_direct_gap_eV": 3.55, "least_direct_gap_at": "Γ", "band_gap_with_spin_orbit_eV": 3.47}, "structure": {"cell": {"a": 4.61, "c": 7.435}, "sites": [["Rb", "1a", 0, 0, 0], ["K", "1b", 0.5, 0.5, 0.2956], ["Na", "2c", 0.5, 0, 0.6475], ["S", "1a", 0, 0, 0.437], ["S", "1b", 0.5, 0.5, 0.8594]], "relaxed_in": "r²SCAN+rVV10", "starting_structure": "a calculated one from the Open Quantum Materials Database"}, "ground_state": {"method": "r²SCAN+rVV10", "program": "dft", "energy_above_hull_meV_per_atom": 9, "band_gap_eV": 3.0, "magnetic_order": "none"}, "notes_on_the_results": {"notes": ["The gap with spin–orbit coupling is HSE06's, less the 0.03 eV that the coupling takes from the gap in r²SCAN on this structure."]}, "run_times": {"this_property": ["HSE06 single point (6 atoms, 32 k-points): 7 s on 16 vCPUs (AMD EPYC).", "r²SCAN single point, 2 runs (6 atoms): 3 s (75 k-points) and 8 s (256 k-points) on 4 vCPUs (AMD EPYC).", "r²SCAN single point with band energies, 2 runs (6 atoms, 75 k-points): 6 s (bands at 12 k-points) and 10 s (bands at 63 k-points) on 4 vCPUs (AMD EPYC).", "r²SCAN+SOC single point with band energies (6 atoms, 75 k-points, with a search for the band edges over many further k-points): 12 s on 16 vCPUs (AMD EPYC).", "Together these used 6.9 vCPU-minutes.", "Of these, the runs added for a study of the band edges with spin–orbit coupling (methods run: r²SCAN, r²SCAN+SOC) used 5.0 vCPU-minutes.", "A calculation may also rest on runs that weren't added for it."]}}